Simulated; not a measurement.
{"formula": "Rb3Ca2H7", "space_group": "I4/mmm", "property": "band gap under pressure", "method": {"name": "r²SCAN, from cells of slightly less and more volume with the shape and atoms relaxed, at 0 K", "program": "dft", "known_error": "In our tests of r²SCAN on nine mostly stiff crystals without moments, the gap's dE/d ln V was on average 1.0 eV from the measured one and its dE/dP 7 meV per GPa, though a soft crystal's error per GPa can be many times that."}, "notes": ["The remaining notes are on the crystal's structure and ground state.", "The gap in r²SCAN is typically 20 to 30% too narrow, by our tests."], "caution": "Some of these results are doubtful; see the notes after them.", "structure": {"cell": {"a": 4.498, "c": 23.778}, "sites": [["Rb", "2a", 0, 0, 0], ["Rb", "4e", 0, 0, 0.1862], ["Ca", "4e", 0, 0, 0.4045], ["H", "2b", 0, 0, 0.5], ["H", "4e", 0, 0, 0.3081], ["H", "8g", 0, 0.5, 0.0949]], "relaxed_in": "r²SCAN", "starting_structure": "a calculated one, made by putting other elements into a structure from the Materials Project or the Crystallography Open Database and relaxing it with the learned potential PET-OMat"}, "values": {"gap_slope_with_pressure_meV_per_GPa": -0.6, "gap_slope_with_log_volume_eV": 0.01, "least_direct_gap_slope_with_log_volume_eV": 0.11, "hydrostatic_bulk_modulus_GPa": 21.1}, "ground_state": {"method": "r²SCAN", "program": "dft", "energy_above_hull_meV_per_atom": 6, "band_gap_eV": 3.7, "magnetic_order": "none"}, "notes_on_the_results": {"notes": ["With 2% less and more volume (steps of 0.02 in ln V), and the shape and atoms relaxed, the pressure changes by +0.44 and −0.40 GPa, which is a bulk modulus of 21.1 GPa. Each 1% of volume changes a by 0.32% and c by 0.37%.", "The r²SCAN gap changes by 0 meV when squeezed and by 0 meV when stretched, so dE/d ln V is 0.01 eV and dE/dP is −0.6 meV per GPa.", "The least direct gap changes by −2 meV when squeezed and by +2 meV when stretched, so its dE/d ln V is 0.11 eV and its dE/dP is −5.0 meV per GPa.", "A slope of under 1 eV in the volume is within the method's error, so even its sign is unsure."]}, "run_times": {"this_property": ["r²SCAN relaxation in a fixed cell, 5 runs (12 atoms, 243 k-points): from 3 s (1 step) to 5 s (4 steps) on 16 vCPUs (AMD EPYC), summing to 21 s.", "r²SCAN single point with band energies, 3 runs (12 atoms, 49 k-points, bands at 28 k-points): 4 to 5 s each on 4 vCPUs (AMD EPYC), summing to 14 s.", "Together these used 6.5 vCPU-minutes."]}}